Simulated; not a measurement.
{"formula": "Y5MgAu4", "space_group": "P4/mmm", "property": "Mössbauer parameters", "of": {"nucleus": "197Au"}, "method": {"name": "r²SCAN", "program": "dft", "known_error": "Those of linear gold(I) were 11 to 38% too small, and those of square-planar gold(III) up to 1.9 mm/s off, most of all where the measured one is near zero."}, "notes": ["Spin–orbit coupling is left out, which can move the gradients at and beside Au. In our tests it moved some heavy elements' by next to nothing, and Bi's in Bi₂Se₃ by over half.", "The line was fitted to shifts from −1.47 to +2.45 mm/s, so one outside that range may be further off."], "caution": "Some of these results are doubtful; see the notes after them.", "values": {"sites": {"Au1": {"isomer_shift_mm_per_s": null, "quadrupole_splitting_mm_per_s": 0.16, "Vzz_1e21_V_per_m2": 1.51, "asymmetry": 0, "Vzz_axis": "along c"}, "Au2": {"isomer_shift_mm_per_s": null, "quadrupole_splitting_mm_per_s": -0.63, "Vzz_1e21_V_per_m2": -5.96, "asymmetry": 0, "Vzz_axis": "along c"}}}, "structure": {"cell": {"a": 3.618, "c": 18.327}, "sites": [["Y", "1a", 0, 0, 0], ["Y", "2g", 0, 0, 0.1929], ["Y", "2g", 0, 0, 0.3844], ["Mg", "1d", 0.5, 0.5, 0.5], ["Au", "2h", 0.5, 0.5, 0.0968], ["Au", "2h", 0.5, 0.5, 0.2954]], "relaxed_in": "r²SCAN", "starting_structure": "a calculated one from the Alexandria database"}, "ground_state": {"method": "r²SCAN", "program": "dft", "energy_above_hull_meV_per_atom": 62, "magnetic_order": "none"}, "notes_on_the_results": {"notes": ["The parameters are for atoms at rest. Velocities are for the γ ray of 77.3 keV. The splitting has the sign of eQVzz, for the ground level's tabulated quadrupole moment Q of +547 mb (Stone, IAEA, INDC(NDS)-0833, 2021). A site's number counts its element's sites in the structure's order.", "At Au1 the isomer shift comes out as +5.98 mm/s.", "At Au1, a coarser mesh of k-points changes the quadrupole splitting by 0.01 mm/s.", "At Au2 the isomer shift comes out as +6.06 mm/s.", "By Löwdin's projections in the DFT code, Au1's d orbitals hold 9.60 electrons, and dxy + dx²−y² − (dxz + dyz)/2 − dz² is 0.00, with z along the axis of Vzz; Au2's d orbitals hold 9.59 electrons, and dxy + dx²−y² − (dxz + dyz)/2 − dz² is 0.00, with z along the axis of Vzz. These counts move charge from anions to cations, so they compare only between sites with like neighbours, and to about 0.03 electron. A positive imbalance makes Vzz more positive, but uneven p orbitals, which aren't counted, often outweigh it.", "The isomer shift is against a source in Pt, from the density at the nucleus by a straight line that is fitted to the measured shifts of 12 sites. It misses those by nearly a fifth of their range, so the shift isn't given as a value."]}, "run_times": {"this_property": ["r²SCAN single point with electric field gradients (10 atoms, 1,734 k-points): 86 s on 4 vCPUs (Intel Xeon).", "r²SCAN single point with electric field gradients on a coarser k-mesh as a check (10 atoms, 784 k-points): 30 s on 4 vCPUs (Intel Xeon).", "r²SCAN single point (10 atoms, 392 k-points): 35 s on 4 vCPUs (Intel Xeon).", "Together these used 10 vCPU-minutes."]}}